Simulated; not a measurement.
{"formula": "Na2TeO3", "space_group": "P2_1/c", "property": "spin–orbit splittings at the band edges", "method": {"name": "r²SCAN with spin–orbit coupling", "program": "dft", "known_error": "In our tests on 11 semiconductors with no atom heavier than tellurium, r²SCAN's split-off energies were typically 5% under the measured ones (in Carrier and Wei, arXiv:cond-mat/0403409), while its gaps are usually too narrow, and its spin splittings have had only one test against measurement (Sakano et al., arXiv:1205.3005)."}, "notes": ["The bands, and so the gap, were made self-consistent with spin–orbit coupling, with no atom moved.", "The crystal has an inversion, which with time reversal keeps every level twofold, so no band's spins are split.", "Coordinates of k are in the reciprocal axes of the conventional cell.", "The remaining notes are on the crystal's structure and ground state.", "The gap in r²SCAN is typically 20 to 30% too narrow, by our tests."], "caution": "The crystal's structure or ground state is in some doubt; see the notes after the results.", "values": {"r²SCAN_gap_without_the_coupling_eV": 3.69, "r²SCAN_gap_with_the_coupling_eV": 3.66, "valence_top_at": "near k = (0.47, 0, −0.2)", "conduction_bottom_at": "near k = (0.5, 0.12, 0)", "valence_spin_splitting_meV": 0, "valence_spin_splitting_coefficient_α_eV_Å": 0, "conduction_spin_splitting_meV": 0, "conduction_spin_splitting_coefficient_α_eV_Å": 0}, "structure": {"cell": {"a": 4.937, "b": 10.231, "c": 6.84, "beta": 91.95}, "sites": [["Na", "4e", 0.2435, 0.2468, 0.4051], ["Na", "4e", 0.2549, 0.5866, 0.8589], ["Te", "4e", 0.2387, 0.5825, 0.3327], ["O", "4e", 0.14, 0.0954, 0.1501], ["O", "4e", 0.2511, 0.0631, 0.6645], ["O", "4e", 0.2719, 0.7164, 0.145]], "relaxed_in": "r²SCAN", "starting_structure": "a measured one from the Crystallography Open Database"}, "ground_state": {"method": "r²SCAN", "program": "dft", "energy_above_hull_meV_per_atom": 0, "magnetic_order": "none"}, "notes_on_the_results": {"notes": ["Without the coupling, neither edge is a threefold level that lies clear of the other bands, so no split-off energy is given.", "The remaining notes are on the crystal's structure and ground state.", "Learned potentials relaxed some other structures of this formula and put them higher, and DFT didn't calculate them, so one may still be lower."]}, "run_times": {"this_property": ["r²SCAN+SOC single point with band energies (24 atoms, 36 k-points, with a search for the band edges over many further k-points): 31 s on 16 vCPUs (AMD EPYC)."]}}